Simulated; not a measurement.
{"step": "TaF4* → TaF3* + F*", "face": "ε-TaN(10-11)", "about": "Part of a network of reactions for the thermal atomic layer deposition of TaN on itself. The slab was cut from the crystal at rev-vdW-DF2's lattice (a = 5.210, c = 2.913 Å), and is 9.2 Å thick, with its lowest 58% of atoms held and N outermost. In rev-vdW-DF2 it had the lowest surface energy of 12 endings with the film's own formula, of 4 low-index faces that aren't polar, each in its smallest cell. In rev-vdW-DF2's tests of this slab with Cl, CO and an adatom, a finer k-mesh than the energies' moved an energy of adsorption by up to 0.02 eV (0.7%), a wider cell (where the site was the same) by 0.006 eV (0.3%), and more held layers by 0.03 eV (1.1%), where the percentages are of those energies' mean size. Vibrations are taken on a rigid slab, so by the reduced mass the stretch of a bond to one of its N, other than H's, can be a quarter or more too low. The film is taken to be this form of the crystal, though it may grow in another, or be amorphous.", "method": "Plane-wave PAW DFT in our DFT code. rev-vdW-DF2 made the structures and vibrations, from starts that learned potentials proposed, and r²SCAN+rVV10, optB88-vdW and RPBE are single points on those structures. optB88-vdW is close kin to rev-vdW-DF2, so their agreement shows little, and RPBE has no dispersion, so it binds large fragments too weakly. A star marks what is adsorbed. Each fragment is alone in its cell on a clean face, where a film that grows is crowded and rough. Energies are electronic, with no zero-point energy unless they say so. The slab is Ta48N48, with its lowest 56 atoms held, in a cell of 1.12 nm² by 25 Å, with a dipole correction. Its k-mesh is 2×2 shifted for structures and 3×3 shifted for energies, which are extrapolated from a Gaussian smearing of 0.2 eV. Each energy had a search for lower electronic states. rev-vdW-DF2's also tested for a magnet, and the other methods have spin only where it found one. Wavenumbers are with the slab held still, so by the reduced mass the stretch of a bond to one of its atoms is too low, by up to about half where that atom is much the lighter. Reactants and products are each at their lowest found, and apart, from runs that aren't among those timed here. Atoms count as bonded within 1.22 times the sum of their covalent radii plus 0.1 Å, and hollows of different stacking aren't told apart.", "search": "The learned potential PET-MAD began 18 scans and 40 guesses with the bonds half made, and refined the lowest, which it also tried at 24 other places. Another learned potential climbed from 32 copies of the lowest tops. DFT tried 4 of the lowest paths, and a lower one may exist. Moves between sites and conformers are taken to be faster than the step. One calculator jumped between all these structures, which is the likely cause of any warning on its trajectory's energy.", "known_errors": ["Against 15 barriers of small molecules on Ru, Rh, Ir and NiAl, derived from measurements (three are those of functionals that match molecular beams, one of them RPBE), the mean absolute error was 0.41 eV (46% of the mean size) in rev-vdW-DF2, 0.50 (55%) in r²SCAN+rVV10, 0.35 (39%) in optB88-vdW and 0.16 (18%) in RPBE. On average rev-vdW-DF2 put the 7 from the gas 0.56 eV (77%) too low, the 5 splittings on the surface 0.29 eV (31%) too low and the 3 recombinations 0.28 eV (22%) too high. In rev-vdW-DF2, 29 differences between them of over 0.2 eV (0.87 on average) were 58% off, and 86% had the right sign. So rev-vdW-DF2 missed our pass mark (0.2 eV and 25%, with differences under 50% off and 85% right in sign). RPBE met it. Trends between faces are barely tested. No measured case had a halogen, a precursor or a large ligand, or was on Mo or a silicide.", "In all 26 whole reactions that were checked against tabulated enthalpies (of metal halides, carbonyls and RuO₄), all four methods put the way from the gaseous precursor to the film too far uphill, by a mean 1.6 to 1.9 eV a molecule (47% to 57% of the mean size). Their spread doesn't show this error, and how it's shared among the steps is unknown.", "A random 162 steps were searched again on PET-MAD alone, about three times as hard and from another seed. In rev-vdW-DF2 its top was over 0.1 eV lower (about 14% of a typical barrier) in 24, and that much higher in 11. Only 10 of the lower ones were converged saddles that lead to the products, and those were at most 0.5 eV lower.", "As a test of the program alone, VASP made r²SCAN+rVV10 single points on the same structures for 1099 steps of smaller fragments without spin. Its barriers differed from our DFT code's by a mean 0.004 eV (0.6% of their mean size), and by at most 0.03."], "outcome": "The top is a saddle that was converged on DFT's forces, with a negative curvature along its mode. DFT relaxations from its two sides gave the structures before and after it. Those could stop at 0.05 eV/Å, so either may be a shelf and no true minimum.", "top_above_the_reactants_eV": {"rev-vdW-DF2": 0.46, "r²SCAN+rVV10": 0.51, "optB88-vdW": 0.46, "RPBE": 0.44, "range": "0.07 eV, 15% of their mean size (0.05 eV without RPBE)"}, "reaction_energy_eV": {"rev-vdW-DF2": -0.59, "r²SCAN+rVV10": -0.58, "optB88-vdW": -0.56, "RPBE": -0.64, "range": "0.08 eV, 14% of their mean size (0.03 eV without RPBE)", "signs": "agree"}, "rates": {"about": "By transition-state theory, at kT/h over the highest in free energy of the top and the two sides, with no tunnelling, diffusion or count of equivalent paths. Where two fragments meet, a constant is per site, and is to be multiplied by both coverages. The adsorbate's atoms vibrate harmonically on a rigid slab, with imaginary modes and those under 50 cm⁻¹ raised to that, which understates the entropy of what is loosely bound.", "°C": [200, 300, 400], "forward": {"rev-vdW-DF2_zero_point_change_to_the_top_eV": -0.03, "rev-vdW-DF2_prefactor_over_the_top_at_300_°C_per_s": "1.3e+13", "log10_rate_constant_per_s": {"rev-vdW-DF2": [8.5, 9.4, 10.0], "r²SCAN+rVV10": [8.0, 8.9, 9.6], "optB88-vdW": [8.5, 9.4, 10.0], "RPBE": [8.7, 9.5, 10.1], "range": [0.7, 0.6, 0.5], "range_without_RPBE": [0.5, 0.5, 0.4]}}, "backward": {"rev-vdW-DF2_zero_point_change_to_the_top_eV": -0.02, "rev-vdW-DF2_prefactor_over_the_top_at_300_°C_per_s": "4.4e+12", "log10_rate_constant_per_s": {"rev-vdW-DF2": [1.6, 3.6, 4.9], "r²SCAN+rVV10": [1.2, 3.3, 4.7], "optB88-vdW": [2.0, 3.9, 5.2], "RPBE": [1.4, 3.4, 4.8], "range": [0.8, 0.6, 0.5], "range_without_RPBE": [0.8, 0.6, 0.5]}}}, "in_rev-vdW-DF2": {"apart": {"TaF4*": "Ta to 1 N and 4 Ta; F to 1 Ta (×3)", "TaF3*": "Ta to 2 N and 4 Ta; F to 1 Ta (×2)", "F*": "F to 1 Ta"}, "along_the_path": {"before": {"eV_against_the_top_on_the_structures_mesh": -0.07, "parting_Ta1–F4_Å": 2.13, "bonded": "Ta to 2 N and 4 Ta; F to 1 Ta (×3)"}, "top": {"eV_against_the_top_on_the_structures_mesh": 0.0, "parting_Ta1–F4_Å": 2.55, "bonded": "Ta to 2 N and 4 Ta; F to 1 Ta (×3)"}, "after": {"eV_against_the_top_on_the_structures_mesh": -0.96, "parting_Ta1–F4_Å": 4.23, "bonded": "Ta to 2 N and 4 Ta; F to 1 Ta (×3)"}}, "at_the_top": {"bonds_to_the_slab_Å": {"Ta1–N(s)": [2.09, 2.27], "Ta1–Ta(s)": [2.65, 3.26, 3.53, 3.57], "F2–Ta(s)": [2.41], "F3–Ta(s)": [2.13], "F4–Ta(s)": [2.01]}, "own_bonds_Å": {"Ta1–F2": 1.97, "Ta1–F3": 2.2, "Ta1–F4": 2.55, "Ta1–F5": 1.89}, "bader_charge_e": -0.55, "bader_charges_e": {"Ta1": 2.28, "F2": -0.71, "F3": -0.75, "F4": -0.73, "F5": -0.65}, "work_function_eV": {"clean": 4.28, "with_it": 4.84}, "d_band_centre_of_the_bonded_atoms_when_clean_eV": 0.9, "largest_move_of_a_slab_atom_Å": 0.17, "wavenumbers_cm-1": "134i 74 97 128 132 150 168 173 206 218 272 358 457 499 632", "structure_Å": "Ta1 0.00 0.00 1.11; F2 0.99 1.67 1.45; F3 2.06 -0.76 1.26; F4 -2.01 1.54 1.40; F5 -0.84 -0.61 2.68; Ta(s) -0.95 -0.25 -1.35; Ta(s) 1.01 2.41 -0.85; N(s) 1.08 0.36 -0.86; Ta(s) 3.20 -0.24 -0.45; Ta(s) -2.14 2.36 -0.43; N(s) -0.40 -1.79 0.11"}}, "run_times": ["a search for a fragment's poses with the learned potential PET-MAD (101 atoms): 1,412 s on 16 vCPUs (Intel Xeon).", "a search for a step's saddles with the learned potential PET-MAD (101 atoms): 441 s on 16 vCPUs (Intel Xeon).", "rev-vdW-DF2 search for a saddle and its ends in our DFT code, with the learned potential PET-MAD choosing the steps, 3 runs (101 atoms): 349 to 1,480 s each on 16 vCPUs (AMD EPYC).", "rev-vdW-DF2 relaxation of a slab in our DFT code (96 atoms): 72 s on 16 vCPUs (AMD EPYC).", "rev-vdW-DF2 single point on a slab in our DFT code, with a search for lower electronic states, 3 runs (96 to 101 atoms): 51 to 1,028 s each on 16 vCPUs (Intel Xeon).", "r²SCAN+rVV10 single point on a slab in our DFT code, with a search for lower electronic states, 2 runs (96 to 101 atoms): 514 to 515 s each on 16 vCPUs (Intel Xeon).", "optB88-vdW single point on a slab in our DFT code, with a search for lower electronic states, 2 runs (96 to 101 atoms): 78 to 175 s each on 16 vCPUs (AMD EPYC, Intel Xeon).", "RPBE single point on a slab in our DFT code, with a search for lower electronic states, 2 runs (96 to 101 atoms): 129 to 153 s each on 16 vCPUs (Intel Xeon).", "searches for saddles and their ends with a learned potential, and not DFT (101 atoms): 31 s on one shared H100.", "rev-vdW-DF2 force constants of an adsorbate by finite differences in our DFT code (101 atoms): 2,934 s on 16 vCPUs (Intel Xeon)."]}